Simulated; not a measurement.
{"reaction": "InH2(OEt) → InH3 + MeCHO", "what": "β-Hydride elimination from OEt in ethoxodihydridoindium, in the gas", "ligands": {"OEt": "ethoxo"}, "about": "Each species is calculated as one uncharged molecule in vacuum, in its lowest form found, whatever its form in a real solid, liquid or vapour. Molecules are chosen to fill series, and some have never been made.", "series": ["β-Hydride elimination from OEt in MH2(OEt), in the gas", "β-Hydride elimination from X in InH2X, in the gas", "β-Hydride elimination from OEt in In(OEt)Z2, in the gas"], "method": {"program": "The DFT code, in Gaussian basis sets, with all electrons and scalar relativity (X2C).", "structures": "Shapes, conformers and spins were searched with the learned potential OrbMol-v2. The lowest few of each spin were then relaxed in PBE0-D3(BJ), which also gave the harmonic vibrations. That used x2c-TZVPPall on C and H, and the energies' basis on other atoms.", "energies": "Single points on those structures, each with a search for lower electronic states, in x2c-TZVPPall (quadruple zeta from K on) with added diffuse functions, and with no counterpoise correction. Open shells are unrestricted, and so is a singlet where that lowers it. Each species has the spin that is lowest in ωB97M-V, which is the main method. ωB97M(2) is a double hybrid.", "CCSD(T)": "On restricted Hartree–Fock orbitals, in x2c-TZVPPall, plus MP2's change on going to x2c-QZVPPall with added diffuse functions. Hf to Hg instead have cc-pwCVTZ-PP and cc-pwCVQZ-PP, with core potentials. The valence is correlated, with any shells just under it, and the rest is frozen. It isn't extrapolated to a complete basis.", "thermal_terms": "An ideal gas at 1 bar, of rigid rotors with PBE0-D3(BJ)'s unscaled harmonic vibrations. The entropy of modes under about 100 cm⁻¹ is damped by Grimme's formula. Only one conformer counts, so entropies and free energies of floppy molecules are rough. All the methods share these terms, and the spin–orbit shift.", "charges_and_bond_orders": "Intrinsic charges and spin populations come from the DFT code's own form of intrinsic atomic orbitals, and bond orders are Wiberg–Mayer indices in similar orbitals.", "spin_orbit_coupling": "Its shift is that of self-consistent two-component PBE0, in a triple-zeta basis with spin–orbit core potentials on heavy atoms. A light degenerate radical has its first-order lowering instead, and a free F, Cl or Br atom has its hydride's shift plus that lowering (an atom's from the DFT code's built-in PBE atom)."}, "check_against_measurements": "This kind of step is unchecked, as the check had no such case. On 16 measured enthalpies of reductive elimination (of H2, CH4, SiH4 or a halogen, mostly from groups 13 and 14), ωB97M-V is off by a mean of 11 kJ/mol (3.7%), and passes the marks that were set beforehand.", "check_of_the_search": "Of 139 random reactions that were searched again, with 2.5 times the effort and other random starts, 0 of 263 species and 2 of 32 saddles came out over 4 kJ/mol lower. The largest fall in a barrier was 41 kJ/mol (13%). The reaction enthalpies moved by a mean of 0.1 kJ/mol (0.04%). That leaves out 1 whose repeat hadn't ended.", "products_less_reactants": {"enthalpy_at_298_K_kJ_per_mol": {"ωB97M-V": 95.2, "PBE0-D3(BJ)": 102.1, "r²SCAN-D4": 104.2, "ωB97M(2)": 100.5, "CCSD(T)": 101.7}, "agreement": "The 5 values agree on its sign. They span 9 kJ/mol, or 10% of ωB97M-V's.", "its_parts_kJ_per_mol": {"ωB97M-V electronic energy": 116.5, "spin–orbit shift": -0.3, "PBE0-D3(BJ) zero-point energy": -24.4, "heating to 298 K": 3.4}, "PBE0-D3(BJ)_entropy_at_298_K_J_per_mol_K": 140, "ωB97M-V_Gibbs_energy_at_1_bar_kJ_per_mol": {"298 K": 54, "500 K": 24, "700 K": -5}, "D3(BJ)_dispersion's_part_of_PBE0's_value_kJ_per_mol": 6.4}, "barrier": {"path": "One step, in the reactant's spin, in which a hydrogen moves from the ligand's β carbon to the centre, through a four-membered ring. No other mechanism was searched, and one may be faster.", "search": "It's the lowest found in 16 tries with the learned potential OrbMol-v2, refined in PBE0-D3(BJ). It was followed downhill to both sides in PBE0-D3(BJ) too.", "check_against_measurements": "This reaction counts as unchecked, as the check had too few cases like it. A check on 9 measured activation energies (of β-hydride elimination from alkyls of B, Al and Ga, and of the decay of SiH4, Si2H6 and GeH4) missed its marks, as only 5 gave a saddle in PBE0. With ωB97M-V added for such saddles, 9 of the same cases give one, and ωB97M-V is off by a mean of 10 kJ/mol (6.3%), and most on Si2H6, whose saddle lies under its products. Its changes between like molecules are 83% off, and too few are clear for a verdict.", "from_the_separate_reactants_to_the_saddle_without_tunnelling": {"enthalpy_at_298_K_kJ_per_mol": {"ωB97M-V": 104.2, "PBE0-D3(BJ)": 101.1, "r²SCAN-D4": 91.7, "ωB97M(2)": 108.3, "CCSD(T)": 109.8}, "agreement": "The 5 values agree on its sign. They span 18 kJ/mol, or 17% of ωB97M-V's.", "its_parts_kJ_per_mol": {"ωB97M-V electronic energy": 120.7, "spin–orbit shift": 0.0, "PBE0-D3(BJ) zero-point energy": -15.5, "heating to 298 K": -1.1}, "PBE0-D3(BJ)_entropy_at_298_K_J_per_mol_K": -10, "ωB97M-V_Gibbs_energy_at_1_bar_kJ_per_mol": {"298 K": 107, "500 K": 109, "700 K": 110}, "D3(BJ)_dispersion's_part_of_PBE0's_value_kJ_per_mol": -1.1}, "saddle_in_PBE0-D3(BJ)": {"imaginary_wavenumber_cm⁻¹": 593, "breaking": [{"bond": "C–H", "length_Å": 1.768, "order": 0.26}, {"bond": "In–O", "length_Å": 2.266, "order": 0.33}], "forming": [{"bond": "In–H", "length_Å": 1.849, "order": 0.57}], "moving_hydrogen's_intrinsic_charge_e": -0.18, "centre's_intrinsic_charge_e": 0.64, "atoms_Å": "In 0.000 0.000 0.000; H -1.078 0.592 1.180; H -0.012 -0.340 -1.669; C 2.248 -1.040 2.584; C 1.829 -1.376 1.189; O 0.715 -1.924 0.959; H 3.084 -0.342 2.596; H 2.569 -1.977 3.052; H 1.411 -0.645 3.158; H 1.724 0.288 0.602; H 2.648 -1.514 0.467"}}, "rates": {"method": "Transition-state theory for this one path, with no tunnelling or recrossing. It's capped where the step or its reverse would outrun the collisions of hard spheres 5 Å across. It's the forward rate alone, in the high-pressure limit, so a small molecule at a reactor's pressure can be far slower, and a surface far faster. The rates aren't checked against measurements, and an error of 10 kJ/mol changes one 8-fold at 300 °C. The methods share their entropies, whose error can be tenfold too, and isn't in the spread.", "200 °C": {"log10_of_the_rate_per_s": {"ωB97M-V": 1.0, "PBE0-D3(BJ)": 1.3, "r²SCAN-D4": 2.4, "ωB97M(2)": 0.5, "CCSD(T)": 0.4}, "spread_across_methods_in_powers_of_ten": 2.0, "in_ωB97M-V": {"set_by": "the saddle", "ΔH_kJ_per_mol": 104, "log10_of_the_prefactor_of_exp(−ΔH/RT)_per_s": 12.5}}, "300 °C": {"log10_of_the_rate_per_s": {"ωB97M-V": 3.1, "PBE0-D3(BJ)": 3.4, "r²SCAN-D4": 4.2, "ωB97M(2)": 2.7, "CCSD(T)": 2.6}, "spread_across_methods_in_powers_of_ten": 1.6, "in_ωB97M-V": {"set_by": "the saddle", "ΔH_kJ_per_mol": 104, "log10_of_the_prefactor_of_exp(−ΔH/RT)_per_s": 12.6}}, "400 °C": {"log10_of_the_rate_per_s": {"ωB97M-V": 4.6, "PBE0-D3(BJ)": 4.8, "r²SCAN-D4": 5.6, "ωB97M(2)": 4.3, "CCSD(T)": 4.2}, "spread_across_methods_in_powers_of_ten": 1.4, "in_ωB97M-V": {"set_by": "the saddle", "ΔH_kJ_per_mol": 104, "log10_of_the_prefactor_of_exp(−ΔH/RT)_per_s": 12.7}}}, "species": [{"species": "InH2(OEt)", "name": "ethoxodihydridoindium", "formula": "C2H7InO", "spin": "singlet", "starts_relaxed": {"by the learned potential": 32, "by DFT, until clearly higher": 3}, "in_PBE0-D3(BJ)": {"bonds_to_the_centre": [{"ligand": "H", "count": 1, "distances_Å": {"In–H": 1.715}, "bond_order": 0.91, "relaxed_force_constant_N_per_m": 193, "ligand's_intrinsic_charge_e": -0.18}, {"ligand": "H", "count": 1, "distances_Å": {"In–H": 1.704}, "bond_order": 0.93, "relaxed_force_constant_N_per_m": 203, "ligand's_intrinsic_charge_e": -0.17}, {"ligand": "OEt", "count": 1, "distances_Å": {"In–O": 1.989}, "bond_order": 0.8, "relaxed_force_constant_N_per_m": 287, "ligand's_intrinsic_charge_e": -0.49}], "angles_degrees": {"H–In–H": [136], "H–In–O": [112]}, "centre's_charge_e": {"intrinsic": 0.84, "Bader": 1.32}, "dipole_moment_D": 1.55, "highest_filled_level_eV": -7.35, "orbital_gap_eV": 5.8, "zero_point_energy_kJ_per_mol": 213.7, "entropy_at_298_K_J_per_mol_K": 352, "strongest_harmonic_infrared_bands_[cm⁻¹,km/mol]": [[531, 318], [1144, 171], [1833, 110], [1876, 169], [2958, 70]], "atoms_Å": "In 0.000 0.000 0.000; H 0.011 1.641 0.498; H -1.056 -1.005 -0.883; C 2.530 -0.860 2.811; C 2.632 -0.392 1.374; O 1.638 -0.972 0.573; H 3.345 -0.452 3.414; H 2.574 -1.949 2.858; H 1.584 -0.539 3.255; H 2.594 0.708 1.348; H 3.611 -0.678 0.967"}}, {"species": "InH3", "name": "indium trihydride", "formula": "H3In", "spin": "singlet", "starts_relaxed": {"by the learned potential": 16, "by DFT, until clearly higher": 3}, "in_PBE0-D3(BJ)": {"bonds_to_the_centre": [{"ligand": "H", "count": 3, "distances_Å": {"In–H": 1.725}, "bond_order": 0.94, "relaxed_force_constant_N_per_m": 189, "ligand's_intrinsic_charge_e": -0.18}], "angles_degrees": {"H–In–H": [120]}, "centre's_charge_e": {"intrinsic": 0.55, "Bader": 1.1}, "dipole_moment_D": 0.0, "highest_filled_level_eV": -8.17, "orbital_gap_eV": 6.27, "zero_point_energy_kJ_per_mol": 43.5, "entropy_at_298_K_J_per_mol_K": 229, "strongest_harmonic_infrared_bands_[cm⁻¹,km/mol]": [[603, 333], [622, 185], [1812, 604]], "atoms_Å": "In 0.000 0.000 0.000; H -1.164 -0.651 -1.095; H 1.631 -0.562 -0.040; H -0.467 1.212 1.135"}}, {"species": "MeCHO", "name": "acetaldehyde", "formula": "C2H4O", "smiles": "CC=O", "spin": "singlet"}], "run_times": ["search over shapes, conformers and spins, with the learned potential OrbMol-v2, 3 runs (4 to 11 atoms): 14 to 43 s each on 4 vCPUs (AMD EPYC).", "PBE0-D3(BJ) relaxations and vibrations, in the DFT code, 3 runs (4 to 11 atoms): 23 to 220 s each on 4 vCPUs (AMD EPYC).", "single points in four functionals, with PBE0's charges and bond orders, in the DFT code, 4 runs (4 to 11 atoms): 18 to 91 s each on 4 vCPUs (AMD EPYC).", "PBE0 single points without and with spin–orbit coupling, in the DFT code, 4 runs (4 to 11 atoms): 4 to 9 s each on 4 vCPUs (AMD EPYC, Intel Xeon).", "CCSD(T) in a triple-zeta basis, and MP2 in a quadruple-zeta one, in the DFT code, 2 runs (11 atoms): 30 to 34 s each on 16 vCPUs (AMD EPYC).", "CCSD(T) in a triple-zeta basis, and MP2 in a quadruple-zeta one, in the DFT code, 2 runs (4 to 7 atoms): 9 to 10 s each on 4 vCPUs (AMD EPYC).", "search for the saddle point, with the learned potential OrbMol-v2 (11 atoms): 93 s on 4 vCPUs (AMD EPYC).", "PBE0-D3(BJ) saddle search and vibrations, in the DFT code (11 atoms): 325 s on 4 vCPUs (AMD EPYC)."]}